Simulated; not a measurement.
{"case": "Se in place of Si at the interface of TiSi(010) on Si(110)", "method": "The results below are calculated by density functional theory, and not measured. Each follows the name of its functional. The learned potential PET-MAD relaxed 300 starting structures. From its lowest, undistorted sites and displacements of the best, r²SCAN in our DFT code (PAW, 500 eV, Gaussian smearing of 0.1 eV) relaxed 18 to 0.02 eV/Å on a shifted 3×3 k-mesh, and gave the listed sites' values on 6×5. The slab has a dipole correction. Its two ends are held, at the distance that PET-MAD's relaxation or else the clean cell gave, unless r²SCAN's stress across it was over 0.3 GPa and so reset that. HSE06, also in our DFT code, ran on the whole cell at r²SCAN's structures. Its value is its difference from r²SCAN on 4×3, added to r²SCAN's. Taking that on 3×3 instead moves the energies and shifts that are given by up to 0.01 eV. For 4 of HSE06's sites our DFT code warned that a state with a gap or unpaired electrons might lie lower, which wasn't pursued. Band edges are the bulk crystal's in the same functional, placed in the cell by the potential at its atoms. For the lower density, only each region's lowest site, and any undistorted rival of a distorted one, were relaxed again by r²SCAN in a wider cell, with spin where they had it and values on 3×3. The meshes leave a change of under about 0.03 eV between the densities unresolved. A site has spin only where a moment is given. Nothing has spin–orbit coupling.", "check_against_measurements": "This method failed its check against measurements: r²SCAN missed 14 segregation and partition energies at silicides and germanides by 0.46 eV (root mean square), against 0.28 eV for guessing zero, though nearly all of those rest on one study each and about half weren't at equilibrium. Its shifts at the lowest site missed 22 measured changes in the effective barrier, mostly at unknown densities of dopant, by 0.26 eV, against 0.29 eV for guessing no change, and had the right sign for only 11 of the 15 that were 0.1 eV or more. No measurement tested the segregation energy from the semiconductor's interior, which site is lowest, the barriers themselves, or any value in HSE06 or at the lower density.", "numerical_checks": "In 24 cases at contacts, r²SCAN single points in VASP came within 0.08 eV of our DFT code's for one segregation energy each and any shift, and a finer k-mesh moved those by up to 0.04 eV. A longer search found no lower site for that energy but for a form of Se in Si that only a dense sheet can take. A slab thinner by a fifth moved four dopants' energies at one contact by up to 0.07 eV from the semiconductor's interior and 0.13 eV from the metal's.", "limits": "This is one ordered interface at 0 K, with one dopant atom in each cell. It has no steps, dislocations, vacancies, clusters or second phases, which can dominate a real sample, and nothing tests whether so much of the dopant would dissolve.", "interface": "Calculated figures here are r²SCAN's, unless another method is named. TiSi (FeB type, space group Pnma, with a = 6.51, b = 3.63 and c = 4.99 Å before straining) is laid with its (010) face on Si(110), and its [1 0 −1] direction along the semiconductor's [0 0 1]. The semiconductor has r²SCAN's own lattice, and the contact is strained to fit it, by −0.2% along that direction and −2.8% across it, with a shear strain of 3.8%. That leaves it under a mean compression of 5.2 GPa, which a relaxed film lacks. That stress raises a dopant's energy inside the contact by about 0.16 eV for each 5 Å³ that it adds, and does the opposite for one that shrinks the crystal. This orientation was picked because it fits a small cell, and needn't be the one in which a real film grows. The Si ends in a plane of 6 Si. The next plane has 2 Si, and the one over it 4 Ti and 4 Si. At the interface, 2 Si lie off the contact's own sites, and are counted with it. The bonds from the semiconductor to the contact, up to 1.2 times the sum of the covalent radii, are 7 Si–Ti of 2.59 to 3.10 Å and 6 Si–Si of 2.33 to 2.62 Å. The slab has 29 Å of the semiconductor under 16 Å of the contact. The contact's far face is held on the strained crystal's sites, and is bare. The clean slab is calculated without spin, though r²SCAN would give that face moments of up to 0.3 μB an atom. Hydrogen closes every bond of the semiconductor's far face. The learned potential PET-MAD searched over where each crystal ends and how the two lie, with single atoms of Ti and Si added or removed, and r²SCAN relaxed 10 of its lowest structures. The lowest of those was taken. Short anneals with that potential then found no lower arrangement of the same atoms. The search may have missed a lower structure, and kept only abrupt ones, so any mixing or further reaction of the two crystals is left out. The structure wasn't compared with a measured one.", "definitions": "The segregation energy is that of the cell with Se on the lowest site found at the interface, less that with it on the lowest found in one side's interior, both in place of Si. It is negative where the dopant prefers the interface, which reaches from about 4.8 Å under the boundary to 4.4 Å over it. The boundary is the height at which Si, below, meets TiSi. The energies in sites count from that lowest site at the interface. Every cell is neutral and has one dopant, so in an interior too the dopants form a sheet. Its carriers can pass to the other side, 1 to 2 nm away, so that reference isn't a bulk crystal's at a set Fermi level. The shift is the doped cell's barrier for electrons less the clean cell's, from the electrostatic potential at the deep atoms of each side, so that it includes any band bending in the first 1 to 2 nm. The barrier for holes changes by as much the other way. A barrier lies between the Fermi level and a band edge of bulk Si, and is negative where the Fermi level is in that band. Se was also tried in place of Ti or as an interstitial, with DFT only where the potential put that near the lowest. Sites that replace different atoms are compared at the chemical potentials that the crystals Si and TiSi set.", "warnings": ["Some of these results are doubtful; see the notes after them."], "dopant_density_in_1e14_per_cm2": 1.59, "segregation_energy_eV": {"from the interior of Si": {"r2SCAN": -2.3, "HSE06": -2.55}, "from the interior of TiSi": {"r2SCAN": -1.64, "HSE06": -1.84}}, "electron_barrier_shift_eV": {"r2SCAN": -0.08, "HSE06": -0.09}, "lowest_site_at_the_interface": {"relaxed_in": "r2SCAN", "place": "the first atomic layer of Si", "sort": "in place of Si", "height_over_the_boundary_A": -0.6, "neighbours": "2 Si at 2.34 to 2.87 Å and 2 Ti at 2.75 to 2.89 Å", "replaces_atom": 85, "largest_move_of_another_atom_A": 1.0}, "partition_energy_eV": {"inside TiSi less inside Si": {"r2SCAN": -0.66, "HSE06": -0.7}}, "barriers_eV": {"r2SCAN": {"clean": {"for electrons": 0.29, "for holes": 0.49}, "doped": {"for electrons": 0.21, "for holes": 0.57}}, "HSE06": {"clean": {"for electrons": 0.42, "for holes": 0.73}, "doped": {"for electrons": 0.33, "for holes": 0.82}}}, "at_a_lower_density_in_r2SCAN": {"dopant_density_in_1e14_per_cm2": 0.8, "segregation_energy_eV": {"from the interior of Si": -2.36, "from the interior of TiSi": -1.7}, "electron_barrier_shift_eV": -0.02, "neighbours_at_the_interface": "1 Si at 2.33 Å and 2 Ti at 2.71 to 2.91 Å"}, "sites": [{"relaxed_in": "r2SCAN", "place": "the interior of Si", "sort": "in place of Si", "height_over_the_boundary_A": -16.1, "neighbours": "4 Si at 2.53 to 2.56 Å", "replaces_atom": 57, "counts_as_the_interface": false, "energy_eV": {"r2SCAN": 2.3, "HSE06": 2.55}, "raises_the_upper_ends_levels_against_the_lowers_by_eV": {"r2SCAN": 0.34}}, {"relaxed_in": "r2SCAN", "place": "the fifth atomic layer of Si", "sort": "in place of Si", "height_over_the_boundary_A": -8.4, "neighbours": "4 Si at 2.50 to 2.55 Å", "replaces_atom": 65, "counts_as_the_interface": false, "energy_eV": {"r2SCAN": 2.25}, "raises_the_upper_ends_levels_against_the_lowers_by_eV": {"r2SCAN": 0.28}}, {"relaxed_in": "r2SCAN", "place": "the third atomic layer of Si", "sort": "in place of Si", "height_over_the_boundary_A": -4.6, "neighbours": "3 Si at 2.43 to 2.46 Å", "replaces_atom": 97, "largest_move_of_another_atom_A": 0.8, "counts_as_the_interface": true, "energy_eV": {"r2SCAN": 1.74, "HSE06": 1.81}, "electron_barrier_shift_eV": {"r2SCAN": -0.28, "HSE06": -0.4}}, {"relaxed_in": "r2SCAN", "place": "the first atomic layer of Si", "sort": "in place of Si", "height_over_the_boundary_A": -0.9, "neighbours": "3 Si at 2.35 to 2.69 Å and 1 Ti at 2.91 Å", "replaces_atom": 94, "counts_as_the_interface": true, "energy_eV": {"r2SCAN": 0.81}, "electron_barrier_shift_eV": {"r2SCAN": -0.24}}, {"relaxed_in": "r2SCAN", "place": "the first atomic layer of Si", "sort": "in place of Si", "height_over_the_boundary_A": -0.9, "neighbours": "2 Si at 2.32 to 2.39 Å and 1 Ti at 2.95 Å", "replaces_atom": 85, "counts_as_the_interface": true, "energy_eV": {"r2SCAN": 0.51}, "electron_barrier_shift_eV": {"r2SCAN": -0.2}}, {"relaxed_in": "r2SCAN", "place": "the first atomic layer of Si", "sort": "in place of Si", "height_over_the_boundary_A": -0.7, "neighbours": "2 Si at 2.35 to 2.40 Å and 2 Ti at 2.73 to 2.77 Å", "replaces_atom": 86, "moved_off_that_site_A": 1.0, "counts_as_the_interface": true, "energy_eV": {"r2SCAN": 0.46}, "electron_barrier_shift_eV": {"r2SCAN": -0.08}}, {"relaxed_in": "r2SCAN", "place": "the first atomic layer of Si", "sort": "in place of Si", "height_over_the_boundary_A": -0.6, "neighbours": "2 Si at 2.34 to 2.87 Å and 2 Ti at 2.75 to 2.89 Å", "replaces_atom": 85, "largest_move_of_another_atom_A": 1.0, "counts_as_the_interface": true, "energy_eV": {"r2SCAN": 0.0, "HSE06": 0.0}, "electron_barrier_shift_eV": {"r2SCAN": -0.08, "HSE06": -0.09}}, {"relaxed_in": "r2SCAN", "place": "the interior of TiSi", "sort": "in place of Si", "height_over_the_boundary_A": 7.1, "neighbours": "7 Ti at 2.46 to 2.71 Å and 2 Si at 2.57 to 2.58 Å", "replaces_atom": 134, "counts_as_the_interface": false, "energy_eV": {"r2SCAN": 1.64, "HSE06": 1.84}}], "change_in_an_electrons_potential_energy": {"about": "In r²SCAN, with the dopant on that lowest site: the median over the other atoms in slices of 4 Å, against the deep atoms of Si.", "height_over_the_boundary_A": [-30, -27, -23, -18, -13, -9, -6, -2, 2, 6, 10, 14, 16], "eV": [0.0, 0.0, 0.0, 0.0, 0.0, 0.0, 0.0, 0.05, 0.08, 0.08, 0.08, 0.08, 0.08]}, "structures": {"about": "Cartesian positions in Å, both relaxed in r²SCAN. The doped one has the lowest site at the interface, and began from PET-MAD's relaxed structure. Atoms count from 1.", "cell": [[3.8496, 5.4442, 0.0], [-7.6993, 5.4442, 0.0], [0.0, 0.0, 60.0668]], "boundary_z": 37.27, "held_atoms": [1, 2, 3, 4, 13, 14, 15, 16, 25, 26, 27, 28, 37, 38, 39, 40, 41, 42, 149, 150, 151, 152, 153, 154, 155, 156, 169, 170, 171, 172, 173, 174, 175, 176], "clean": ["Si -3.870 5.435 7.718", "Si -1.946 6.774 7.718", "Si -1.946 8.147 9.627", "Si -3.870 4.062 9.627", "Si -3.870 5.424 11.549", "Si -1.945 6.785 11.549", "Si -1.944 8.146 13.472", "Si -3.869 4.063 13.472", "Si -3.868 5.424 15.397", "Si -1.943 6.785 15.397", "Si -1.943 8.146 17.322", "Si -3.867 4.063 17.322", "Si 3.829 5.435 7.717", "Si -5.795 6.774 7.717", "Si 1.904 2.703 9.626", "Si -3.870 9.506 9.626", "Si 3.830 5.424 11.548", "Si -5.794 6.785 11.548", "Si 1.905 2.702 13.471", "Si -3.869 9.507 13.471", "Si 3.831 5.424 15.395", "Si -5.793 6.785 15.395", "Si 1.907 2.702 17.319", "Si -3.867 9.507 17.320", "Si -0.021 5.435 7.717", "Si 1.904 6.774 7.717", "Si -1.946 2.703 9.626", "Si -0.021 4.062 9.626", "Si -0.020 5.424 11.549", "Si 1.905 6.785 11.548", "Si -1.944 2.702 13.472", "Si -0.019 4.063 13.472", "Si -0.019 5.424 15.397", "Si 1.906 6.785 15.396", "Si -1.943 2.702 17.321", "Si -0.018 4.063 17.322", "H -3.870 4.567 6.501", "H -1.946 7.642 6.501", "H -3.870 10.011 6.500", "H -5.794 7.641 6.500", "H -0.020 4.567 6.501", "H -1.945 2.198 6.501", "Si -3.867 5.424 19.248", "Si -1.942 6.785 19.248", "Si -1.942 8.145 21.174", "Si -3.866 4.063 21.173", "Si -3.866 5.423 23.099", "Si -1.941 6.785 23.100", "Si -1.941 8.144 25.027", "Si -3.866 4.062 25.026", "Si -3.866 5.420 26.955", "Si -1.942 6.783 26.956", "Si -1.943 8.137 28.888", "Si -3.867 4.055 28.883", "Si 3.833 5.424 19.244", "Si -5.791 6.786 19.243", "Si 1.909 2.703 21.166", "Si -3.866 9.508 21.168", "Si 3.835 5.425 23.091", "Si -5.789 6.786 23.088", "Si 1.911 2.705 25.009", "Si -3.863 9.509 25.014", "Si 3.839 5.428 26.936", "Si -5.786 6.789 26.928", "Si 1.916 2.714 28.841", "Si -3.856 9.514 28.859", "Si -0.017 5.424 19.247", "Si 1.908 6.785 19.245", "Si -1.942 2.702 21.169", "Si -0.017 4.063 21.172", "Si -0.016 5.424 23.098", "Si 1.909 6.785 23.093", "Si -1.941 2.702 25.017", "Si -0.016 4.064 25.024", "Si -0.016 5.424 26.952", "Si 1.911 6.784 26.940", "Si -1.939 2.699 28.863", "Si -0.016 4.065 28.880", "Si -3.873 5.412 30.814", "Si -1.949 6.777 30.822", "Si -1.957 8.107 32.773", "Si -3.889 4.034 32.742", "Si -3.887 5.393 34.677", "Si -1.949 6.738 34.726", "Si -2.080 7.944 36.746", "Si -4.039 3.983 36.582", "Si -3.848 10.880 30.779", "Si -5.777 6.797 30.752", "Si 1.938 2.745 32.643", "Si -3.837 9.536 32.710", "Si 0.026 0.054 34.607", "Si -5.761 6.829 34.536", "Si 2.049 2.935 36.284", "Si -3.714 9.740 36.615", "Si -0.017 5.426 30.813", "Si 1.913 6.780 30.781", "Si -1.945 2.708 32.690", "Si -0.016 4.061 32.741", "Si -0.009 5.392 34.701", "Si 1.890 6.778 34.590", "Si -2.051 2.660 36.531", "Si -0.061 4.017 36.655", "Ti 1.283 3.524 38.951", "Ti -7.450 5.613 38.976", "Si -0.340 5.495 38.693", "Si -1.035 2.499 38.875", "Ti -1.170 4.171 40.784", "Ti 1.240 3.502 42.593", "Ti -7.474 5.580 42.590", "Ti 1.639 6.272 40.656", "Si 0.246 1.966 40.794", "Si -0.033 5.640 42.552", "Si -1.223 2.342 42.585", "Si -4.755 9.577 40.792", "Ti -1.151 4.175 44.399", "Ti 1.645 6.260 44.406", "Si 0.252 1.948 44.417", "Si -4.762 9.583 44.425", "Ti -2.688 6.306 38.860", "Ti -3.601 2.720 38.799", "Si -3.770 8.521 38.936", "Si -5.036 4.799 38.818", "Ti -5.006 6.885 40.763", "Ti -2.602 6.204 42.540", "Ti -3.651 2.860 42.541", "Ti -2.185 8.980 40.799", "Si -3.597 4.656 40.682", "Si -3.902 8.329 42.608", "Si -5.032 5.088 42.573", "Si -0.919 6.832 40.683", "Ti -5.015 6.884 44.422", "Ti -2.191 8.996 44.403", "Si -3.590 4.670 44.398", "Si -0.912 6.859 44.396", "Si -5.215 6.891 38.025", "Si 1.828 6.035 37.887", "Ti 1.243 3.489 46.245", "Ti -7.487 5.585 46.249", "Si -0.045 5.621 46.237", "Si -1.210 2.359 46.239", "Ti -1.163 4.175 48.072", "Ti 1.244 3.483 49.911", "Ti -7.496 5.581 49.913", "Ti 1.651 6.263 48.072", "Si 0.250 1.952 48.071", "Si -0.045 5.618 49.897", "Si -1.207 2.355 49.897", "Si -4.760 9.579 48.072", "Ti -1.162 4.168 51.736", "Ti 1.244 3.487 53.567", "Ti -7.494 5.583 53.567", "Ti 1.649 6.264 51.736", "Si 0.251 1.951 51.736", "Si -0.045 5.616 53.567", "Si -1.208 2.355 53.567", "Si -4.762 9.579 51.736", "Ti -2.606 6.205 46.234", "Ti -3.646 2.857 46.238", "Si -3.887 8.338 46.244", "Si -5.050 5.076 46.240", "Ti -5.014 6.892 48.073", "Ti -2.607 6.204 49.912", "Ti -3.648 2.858 49.912", "Ti -2.193 8.986 48.073", "Si -3.598 4.673 48.069", "Si -3.894 8.339 49.897", "Si -5.054 5.077 49.898", "Si -0.912 6.856 48.069", "Ti -5.011 6.890 51.736", "Ti -2.606 6.209 53.567", "Ti -3.645 2.861 53.567", "Ti -2.201 8.986 51.736", "Si -3.599 4.673 51.736", "Si -3.894 8.338 53.567", "Si -5.058 5.077 53.567", "Si -0.912 6.857 51.736"], "doped": ["Si -3.870 5.435 7.750", "Si -1.946 6.774 7.750", "Si -1.946 8.147 9.659", "Si -3.870 4.062 9.659", "Si -3.861 5.429 11.579", "Si -1.936 6.789 11.582", "Si -1.930 8.156 13.502", "Si -3.854 4.073 13.504", "Si -3.847 5.439 15.426", "Si -1.922 6.801 15.428", "Si -1.915 8.167 17.350", "Si -3.840 4.084 17.352", "Si 3.829 5.435 7.749", "Si -5.795 6.774 7.749", "Si 1.904 2.703 9.658", "Si -3.870 9.506 9.658", "Si 3.838 5.429 11.578", "Si -5.786 6.789 11.580", "Si 1.920 2.712 13.500", "Si -3.854 9.518 13.502", "Si 3.852 5.439 15.424", "Si -5.772 6.801 15.425", "Si 1.935 2.723 17.346", "Si -3.840 9.528 17.349", "Si -0.021 5.435 7.750", "Si 1.904 6.774 7.749", "Si -1.946 2.703 9.658", "Si -0.021 4.062 9.658", "Si -0.012 5.429 11.578", "Si 1.913 6.789 11.580", "Si -1.930 2.712 13.501", "Si -0.005 4.073 13.503", "Si 0.002 5.439 15.424", "Si 1.927 6.800 15.426", "Si -1.915 2.722 17.347", "Si 0.010 4.083 17.350", "H -3.870 4.567 6.533", "H -1.946 7.642 6.533", "H -3.870 10.011 6.533", "H -5.794 7.641 6.532", "H -0.020 4.567 6.533", "H -1.945 2.198 6.533", "Si -3.833 5.450 19.275", "Si -1.908 6.811 19.277", "Si -1.901 8.177 21.200", "Si -3.825 4.094 21.202", "Si -3.819 5.459 23.126", "Si -1.894 6.821 23.128", "Si -1.887 8.186 25.052", "Si -3.811 4.104 25.055", "Si -3.805 5.468 26.983", "Si -1.880 6.831 26.982", "Si -1.874 8.194 28.910", "Si -3.797 4.112 28.916", "Si 3.867 5.450 19.271", "Si -5.757 6.811 19.271", "Si 1.949 2.733 21.192", "Si -3.825 9.538 21.196", "Si 3.882 5.461 23.117", "Si -5.743 6.822 23.115", "Si 1.964 2.745 25.033", "Si -3.810 9.549 25.042", "Si 3.898 5.473 26.962", "Si -5.727 6.833 26.955", "Si 1.980 2.762 28.866", "Si -3.792 9.562 28.888", "Si 0.017 5.450 19.272", "Si 1.942 6.811 19.272", "Si -1.901 2.732 21.193", "Si 0.024 4.094 21.198", "Si 0.031 5.460 23.120", "Si 1.956 6.820 23.117", "Si -1.887 2.742 25.037", "Si 0.037 4.103 25.046", "Si 0.044 5.469 26.970", "Si 1.969 6.829 26.958", "Si -1.874 2.748 28.876", "Si 0.048 4.113 28.897", "Si -3.795 5.478 30.847", "Si -1.870 6.839 30.844", "Si -1.859 8.202 32.778", "Si -3.793 4.117 32.784", "Si -3.798 5.454 34.739", "Si -1.845 6.761 34.653", "Se -1.912 7.925 36.686", "Si -3.252 4.704 36.923", "Si -3.779 10.930 30.808", "Si -5.707 6.847 30.776", "Si 2.007 2.789 32.667", "Si -3.771 9.586 32.742", "Si 0.088 0.114 34.628", "Si -5.681 6.870 34.558", "Si 2.034 2.933 36.340", "Si -3.946 9.944 36.723", "Si 0.054 5.477 30.825", "Si 1.982 6.830 30.790", "Si -1.876 2.765 32.688", "Si 0.059 4.106 32.744", "Si 0.088 5.424 34.704", "Si 1.959 6.845 34.583", "Si -2.010 2.714 36.516", "Si -0.040 4.044 36.656", "Ti 1.240 3.504 39.021", "Ti -7.448 5.610 39.031", "Si -0.322 5.481 38.709", "Si -1.065 2.467 38.851", "Ti -1.181 4.165 40.783", "Ti 1.220 3.488 42.607", "Ti -7.479 5.572 42.594", "Ti 1.623 6.251 40.635", "Si 0.220 1.960 40.814", "Si -0.044 5.636 42.548", "Si -1.244 2.330 42.586", "Si -4.774 9.568 40.818", "Ti -1.159 4.167 44.396", "Ti 1.635 6.250 44.408", "Si 0.239 1.939 44.422", "Si -4.770 9.573 44.427", "Ti -2.675 6.327 38.795", "Ti -3.664 2.683 38.661", "Si -3.831 8.525 38.955", "Si -5.065 4.754 38.801", "Ti -5.036 6.859 40.768", "Ti -2.609 6.192 42.534", "Ti -3.667 2.847 42.545", "Ti -2.203 8.960 40.796", "Si -3.614 4.639 40.666", "Si -3.910 8.310 42.611", "Si -5.039 5.069 42.574", "Si -0.916 6.830 40.665", "Ti -5.029 6.872 44.420", "Ti -2.202 8.984 44.404", "Si -3.598 4.662 44.396", "Si -0.925 6.847 44.395", "Si -5.238 6.881 38.061", "Si 1.837 5.986 37.854", "Ti 1.235 3.483 46.249", "Ti -7.492 5.578 46.249", "Si -0.052 5.614 46.237", "Si -1.218 2.352 46.240", "Ti -1.169 4.170 48.071", "Ti 1.241 3.481 49.912", "Ti -7.497 5.580 49.914", "Ti 1.646 6.257 48.073", "Si 0.244 1.947 48.072", "Si -0.048 5.616 49.897", "Si -1.209 2.353 49.897", "Si -4.765 9.575 48.072", "Ti -1.162 4.168 51.736", "Ti 1.244 3.487 53.567", "Ti -7.494 5.583 53.567", "Ti 1.649 6.264 51.736", "Si 0.251 1.951 51.736", "Si -0.045 5.616 53.567", "Si -1.208 2.355 53.567", "Si -4.762 9.579 51.736", "Ti -2.613 6.198 46.236", "Ti -3.654 2.850 46.235", "Si -3.896 8.330 46.244", "Si -5.057 5.068 46.241", "Ti -5.021 6.886 48.074", "Ti -2.609 6.202 49.912", "Ti -3.650 2.855 49.910", "Ti -2.198 8.980 48.072", "Si -3.604 4.667 48.069", "Si -3.896 8.337 49.897", "Si -5.057 5.074 49.898", "Si -0.917 6.850 48.068", "Ti -5.011 6.890 51.736", "Ti -2.606 6.209 53.567", "Ti -3.645 2.861 53.567", "Ti -2.201 8.986 51.736", "Si -3.598 4.673 51.736", "Si -3.894 8.338 53.567", "Si -5.058 5.077 53.567", "Si -0.912 6.857 51.736"]}, "notes_on_the_results": {"warnings": ["On some of the other sites r²SCAN's Fermi level reaches a band edge, which limits their shifts.", "In r²SCAN the fit leaves TiSi under a mean pressure of 5.2 GPa, which can move a misfitting dopant's energy there by tenths of an eV from a relaxed film's."]}, "run_times": ["r²SCAN relaxation in our DFT code, 21 runs (176 atoms): 292 to 680 s each on 16 vCPUs (AMD EPYC).", "search of the dopant's sites with the learned potential PET-MAD (176 atoms): 1,179 s on 16 vCPUs (AMD EPYC).", "r²SCAN single point in our DFT code, 22 runs (176 atoms): 173 to 790 s each on 16 vCPUs (AMD EPYC).", "HSE06 single point in our DFT code, 10 runs (176 atoms): 324 to 511 s each on 32 vCPUs (AMD EPYC).", "r²SCAN relaxation in our DFT code, 5 runs (352 atoms): 322 to 619 s each on 32 vCPUs (AMD EPYC).", "r²SCAN single point in our DFT code, 5 runs (352 atoms): 238 to 514 s each on 32 vCPUs (AMD EPYC).", "r²SCAN band edges of a bulk crystal in our DFT code, 2 runs (2 atoms): 5 s each on 16 vCPUs (AMD EPYC).", "HSE06 band edges of a bulk crystal in our DFT code (2 atoms): 7 s on 16 vCPUs (AMD EPYC)."]}